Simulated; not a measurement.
{"formula": "KNiCl3", "space_group": "P6_3/mmc", "property": "band gap", "method": {"name": "HSE06, without phonons or spin–orbit coupling", "program": "dft", "known_error": "In our tests on 44 magnetic insulators of 3d metals, HSE06 missed the measured gap, mostly an edge of absorption, by 0.7 eV on average, and was usually too wide."}, "notes": ["Whether the gap is direct is judged in the zone of the magnetic cell, which is twice as large as the crystal's primitive cell and folds its bands.", "Excitations within a partly filled d shell can absorb light far below this gap.", "The remaining notes are on the crystal's structure and ground state.", "r²SCAN+U can choose the wrong magnetic order, or give one to a crystal that really has none."], "structure": {"cell": {"a": 6.862, "c": 5.902}, "sites": [["K", "2c", "1/3", "2/3", 0.25], ["Ni", "2a", 0, 0, 0], ["Cl", "6h", 0.8396, 0.6792, 0.25]], "relaxed_in": "r²SCAN+U (U = 2.4 eV on Ni)", "starting_structure": "a calculated one from the Alexandria database"}, "values": {"band_gap_eV": 4.38, "gap_type": "indirect", "least_direct_gap_eV": 4.41, "sizes_of_the_largest_moments_within_atomic_spheres_μB": {"Ni": 1.68}}, "ground_state": {"method": "r²SCAN+U", "program": "dft", "energy_above_hull_meV_per_atom": 0, "band_gap_eV": 3.32, "magnetic_order": "antiferromagnetic"}, "run_times": {"this_property": ["HSE06 single point with band energies (20 atoms, 18 k-points, bands at 8 k-points, spin-polarised): 84 s on 16 vCPUs (Intel Xeon)."]}}